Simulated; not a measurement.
{"formula": "CaZn3", "space_group": "R-3m", "property": "electric field gradients and quadrupole couplings", "method": {"name": "r²SCAN", "program": "dft", "known_error": "In our tests on 74 crystals, 83 quadrupole couplings of various elements lay typically 10% from the measured ones, and within 25% four times in five, though small ones can be far off."}, "notes": ["The gradients are for atoms at rest. Vzz is the tensor's principal value of largest size. A coupling is the size of eQVzz/h, for the isotope's tabulated quadrupole moment Q (Stone, IAEA, INDC(NDS)-0833, 2021). A site's number counts its element's sites in the structure's order."], "caution": "Some of these results are doubtful; see the notes after them.", "values": {"sites": {"Ca1": {"Vzz_1e21_V_per_m2": 1.32, "asymmetry": 0.0, "isotope": "43Ca", "quadrupole_coupling_size_MHz": 1.3, "highest_NQR_line_MHz": 0.279}, "Ca2": {"Vzz_1e21_V_per_m2": null}, "Zn1": {"Vzz_1e21_V_per_m2": 1.07, "asymmetry": 0.0, "Vzz_axis": "along c", "isotope": "67Zn", "quadrupole_coupling_size_MHz": 3.16, "highest_NQR_line_MHz": 0.949}, "Zn2": {"Vzz_1e21_V_per_m2": -2.68, "asymmetry": 0.0, "Vzz_axis": "along c", "isotope": "67Zn", "quadrupole_coupling_size_MHz": 7.91, "highest_NQR_line_MHz": 2.37}, "Zn3": {"Vzz_1e21_V_per_m2": -0.96, "asymmetry": 0.29, "Vzz_axis": "at 27° to its shortest bond (to Zn)", "isotope": "67Zn", "quadrupole_coupling_size_MHz": 2.83, "highest_NQR_line_MHz": 0.836}}}, "structure": {"cell": {"a": 5.447, "c": 25.624}, "sites": [["Ca", "3a", 0, 0, 0], ["Ca", "6c", 0, 0, 0.143], ["Zn", "3b", 0, 0, 0.5], ["Zn", "6c", 0, 0, 0.3344], ["Zn", "18h", 0.1645, 0.8355, 0.2517]], "relaxed_in": "r²SCAN", "starting_structure": "a calculated one from the Alexandria database"}, "ground_state": {"method": "r²SCAN", "program": "dft", "energy_above_hull_meV_per_atom": 11, "magnetic_order": "none"}, "notes_on_the_results": {"notes": ["In 10²¹ V/m², Vzz comes out as +0.13 (asymmetry 0.00) at Ca2. That isn't given as a value, since it changes much with the k-points.", "At Zn2, a coarser mesh of k-points changes the gradient by 6%.", "At Ca1, a coarser mesh of k-points may change the gradient by up to a quarter, or by 0.04 × 10²¹ V/m² where it is small."]}, "run_times": {"this_property": ["r²SCAN single point with electric field gradients (12 atoms, 864 k-points): 12 s on 16 vCPUs (Intel Xeon).", "r²SCAN single point with electric field gradients (12 atoms, 500 k-points): 29 s on 4 vCPUs (Intel Xeon).", "Together these used 5.1 vCPU-minutes."]}}